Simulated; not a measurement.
{"formula": "Ca2TeAt2", "space_group": "P-3m1", "property": "refractive index and optical absorption", "method": {"name": "r²SCAN+rVV10 by independent particles, moved to HSE06's gap, without excitons, local fields, phonons or spin–orbit coupling", "program": "dft", "known_error": "In our tests on 54 crystals with direct gaps over 1.2 eV, it missed the refractive index measured below the gap by 3% on average, while Abbe numbers were about a quarter too high, and absorption near the edge was often only half the measured."}, "notes": ["Local fields would lower the index and the absorption most for light polarised perpendicular to its layers. In our tests on four layered semiconductors, that index less the one within the layers was 0.2 to 0.6 too high, so a large birefringence may be half the real one, and a small one many times too small or of the wrong sign.", "The onsets share the error of HSE06's gap. We have no test against measurement on compounds of Po or At, and in our tests on 56 of Tl, Pb or Bi, HSE06 without spin–orbit coupling missed the measured gap by 0.5 eV on average, and was usually too wide.", "Coordinates of k are in the reciprocal axes of the conventional cell.", "The remaining notes are on the crystal's structure and ground state.", "Nearly all the compounds of At from which the hull is built are copies of like elements' compounds, so a missing competing phase is likelier than usual.", "Spin–orbit coupling, left out unless a result names it, is strong in At. In our r²SCAN tests it raised four astatides' formation energies by 0.2 eV per At atom, lowered KAtF₄'s by as much, and narrowed the astatides' gaps by up to 0.9 eV.", "The gap in r²SCAN+rVV10 is typically 20 to 30% too narrow, by our tests.", "With spin–orbit coupling a gap in r²SCAN+rVV10 is usually too narrow, so it needn't be nearer the real one than the gap without."], "caution": "Some of these results are doubtful; see the notes after them.", "structure": {"cell": {"a": 4.516, "c": 10.926}, "sites": [["Ca", "2d", "1/3", "2/3", 0.1671], ["Te", "1a", 0, 0, 0], ["At", "2d", "1/3", "2/3", 0.6603]], "relaxed_in": "r²SCAN+rVV10", "starting_structure": "a guess, made by putting other elements into another crystal's structure, with its cell estimated from like compounds, by learned potentials and a fit to DFT's volumes"}, "values": {"refractive_index_at_long_wavelengths": 2.22, "electronic_permittivity": 4.92, "refractive_index_at_589_nm": 2.34, "refractive_index_at_589_nm_by_polarisation": {"across c": 2.35, "along c": 2.33}, "birefringence_at_long_wavelengths": 0.01, "birefringence_at_589_nm": 0.017, "abbe_number": 13, "onset_of_direct_absorption_at_1_per_μm_eV": 3.88, "onset_above_band_gap_eV": 0.68, "onset_of_direct_absorption_at_10_per_μm_eV": 3.97, "direct_absorption_at_589_nm_per_μm": 0, "efficiency_of_an_ideal_solar_cell_0.5_μm_thick_by_direct_absorption_percent": 0.1}, "ground_state": {"method": "r²SCAN+rVV10", "program": "dft", "energy_above_hull_meV_per_atom": 2, "magnetic_order": "none"}, "notes_on_the_results": {"notes": ["Every transition is moved up by 0.29 eV, which makes the least direct gap 3.88 eV, as in HSE06. The band gap in HSE06 is 3.20 eV, and without phonons nothing is absorbed between the two.", "The transition across r²SCAN+rVV10's least direct gap, at a point near k = (0.41, 0, 0.07), is allowed: its Kane energy 2|p|²/m is 1.17 eV, as a mean over polarisations (1.8 across c and 0.00 along c). Another strong transition lies only 0.13 eV higher, and isn't counted.", "The polarisations' onsets lie close together: their spread, from where one reaches 1 per μm to where all do, is 0.04 eV.", "Up to 11 eV, the mean ε₂, smoothed by 0.1 eV, has peaks of 6.7 at 4.2 eV, 8.4 at 5.9 eV and 3.4 at 8.9 eV.", "Spin–orbit coupling, which is left out, narrows the least direct gap by 0.75 eV, and may move the onsets by as much. A solar cell's efficiency could be far from this one.", "The remaining notes are on the crystal's structure and ground state.", "The crystal's relaxation began in space group C2/m with 5 atoms in the primitive cell, and ended within 0.03 Å of the higher symmetry of space group P-3m1."]}, "run_times": {"this_property": ["HSE06 single point with band energies (5 atoms, 50 k-points, bands at 6 k-points): 39 s on 16 vCPUs (Intel Xeon).", "r²SCAN+rVV10 single point with independent-particle optics, 2 runs (5 atoms, 96 k-points): 24 s (1 k-point for the optics, 26 empty bands) and 5.5 min (43 empty bands, k·p interpolation between the k-points) on 4 vCPUs (Intel Xeon).", "Together these used 34 vCPU-minutes."]}}